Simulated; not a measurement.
{"formula": "GeSiO4", "space_group": "P3_121", "property": "orbital make-up of the electronic states", "method": {"name": "r²SCAN, with Löwdin's projections of the states", "program": "our DFT code", "known_error": "In our tests on 61 crystals, our DFT code and VASP agreed within 0.05 eV on a centre and 1 point on a share nine times in ten, but another choice of orbitals often changes a share by 10 to 60% of itself, and typically moves a centre by 0.1 eV, or by 0.3 for an early metal's d and 0.7 for a metal's p."}, "notes": ["Our DFT code projects the states on free atoms' orbitals, made orthogonal by Löwdin's method, and our own script averages over energy, so counts and shares are approximate.", "A shell's centre is the mean energy of the middle 80% of its filled states, over all its element's atoms, and its marks are the means around their 10% and 90% points. Its count includes its share of the bonds, so a formally empty shell has one too.", "What a shell has below the lowest energy that is counted, as in the 2s bands of N, O and F, is left out, so its count can be short.", "Energies are from the valence-band top, and states are counted down to −12 eV, or −17 for Ge 4s. A shell may have gaps between its marks, so its centre is a mean and needn't be a level. Weight in a distant band can pull a mark far out, and the centre too.", "The shares of the highest filled and the lowest empty state are means over any states that are degenerate with them. Those within 0.3 eV can differ, since a flatter band nearby can outweigh that state.", "The remaining notes are on the crystal's structure and ground state.", "The gap in r²SCAN is typically 20 to 30% too narrow, by our tests."], "caution": "Some of these results are doubtful; see the notes after them.", "structure": {"cell": {"a": 4.95, "c": 11.063}, "sites": [["Ge", "3a", 0.4577, 0, "1/3"], ["Si", "3b", 0.4588, 0, "5/6"], ["O", "6c", 0.1063, 0.7015, 0.2791], ["O", "6c", 0.1254, 0.7195, 0.7867]], "relaxed_in": "r²SCAN", "starting_structure": "an ordered model of a disordered alloy, made by putting other elements into a structure from the Materials Project or the Crystallography Open Database and relaxing it with the learned potential PET-OMat"}, "values": {"filled_shells": {"Ge 4s": {"electrons_per_atom": 0.5, "centre_eV": -7.87, "lower_mark_eV": -8.6, "upper_mark_eV": -5.3}, "Ge 4p": {"electrons_per_atom": 1.0, "centre_eV": -4.35, "lower_mark_eV": -6.1, "upper_mark_eV": -1.7}, "Si 3p": {"electrons_per_atom": 0.9, "centre_eV": -3.94, "lower_mark_eV": -6.4, "upper_mark_eV": -1.6}, "O 2p": {"electrons_per_atom": 5.1, "centre_eV": -2.27, "lower_mark_eV": -6.2, "upper_mark_eV": -0.3}}, "shares_within_0.3_eV_of_the_valence_band_top_percent": {"O 2p": 98, "the rest": 1}, "shares_within_0.3_eV_of_the_conduction_band_bottom_percent": {"Ge 4s": 38, "O 2p": 12, "Ge 4p": 2, "Si 3p": 1, "the rest": 47}, "shares_of_the_highest_filled_state_percent": {"O 2p": 99, "the rest": 1}, "shares_of_the_lowest_empty_state_percent": {"Ge 4s": 40, "O 2p": 11, "the rest": 50}}, "ground_state": {"method": "r²SCAN", "program": "our DFT code", "energy_above_hull_meV_per_atom": 41, "magnetic_order": "none"}, "notes_on_the_results": {"notes": ["The rest of the states lies in shells that aren't named, such as most elements' outer s, or in no orbital, as between the atoms. At the conduction-band bottom it is so large that the named shells are a poor description."]}, "run_times": {"this_property": ["Our DFT code, r²SCAN single point with density of states (18 atoms, 108 k-points, 845-point k-mesh for the density of states): 20 s on 16 vCPUs (AMD EPYC)."]}}